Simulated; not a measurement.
{"formula": "Ca4Pd2Au5", "space_group": "P2/m", "property": "optical response and colour of a metal", "method": {"name": "r²SCAN", "program": "dft", "known_error": "In our tests on 21 metals, its reflectance near 633 nm missed the measured one by 4 percentage points in the median, but by 19 to 28 in copper, TiN and AuAl₂, and in an earlier test by 38 in VN."}, "notes": ["The spectrum is that of independent particles, without local fields or spin–orbit coupling. The free electrons' damping isn't calculated, but taken as 0.1 eV. The transitions between bands are smeared by 0.1 eV, and their lifetimes, which would smooth peaks and dips, are left out.", "A reflectance is a flat surface's at normal incidence, and the colour is that of its mirror reflection in daylight. They and ε are means over polarisations. The film is free-standing and has that mean ε, and the sunlight is AM1.5G. The sphere is far smaller than the wavelength, and a value for a range is a mean over photon energy.", "r²SCAN puts the filled d bands of Au too high, so any transitions from them begin too low, in a true metal by some tenths of an eV.", "The lowest plasmon is taken as the first energy at which ε₁ rises through zero with an ε₂ under 2, or under 5 if that zero is sharp. The strongest peak of energy loss can lie far higher. Over 8 eV ε₁ often grazes zero, so the plasmon can be many eV wide, and another zero could have counted. Its energy hasn't been tested against measurement."], "values": {"unscreened_plasma_energy_of_free_electrons_eV": 4.77, "least_unscreened_plasma_energy_over_polarisations_eV": 4.24, "polarisation_of_plasmon_and_onset": "in the direction in which the crystal conducts best", "lowest_plasmon_eV": 10.0, "interband_onset_eV": null, "reflectance_percent": {"450 nm": 48, "550 nm": 51, "633 nm": 52, "650 nm": 53}, "permittivity_at_633_nm": {"ε1": -4.1, "ε2": 11}, "interband_ε2": {"0.5 eV": 50, "0.75 eV": 37, "1 eV": 17, "1.25 eV": 15, "1.5 eV": 14, "2 eV": 10, "3 eV": 6.2, "5 eV": 5.2}, "plasmonic_quality_−ε1/ε2_at_633_nm": 0.39, "colour_CIELAB": {"L*": 77, "a*": 0, "b*": 4, "C*": 4}, "sunlight_absorbed_by_an_opaque_piece_percent": 41, "daylight_through_a_10_nm_film_percent": 39, "width_of_hyperbolic_range_eV": 0.0, "absorption_of_a_small_sphere_in_water_um2_per_um3": {"400 to 700 nm": 24, "700 to 1350 nm": 9.3}, "mean_interband_ε2_from_800_to_2500_nm": 25}, "structure": {"cell": {"a": 7.245, "b": 3.972, "c": 8.49, "beta": 94.29}, "sites": [["Ca", "2m", 0.2581, 0, 0.5869], ["Ca", "2m", 0.2868, 0, 0.1297], ["Pd", "2n", 0.4172, 0.5, 0.3577], ["Au", "1b", 0, 0.5, 0], ["Au", "2n", 0.0406, 0.5, 0.3345], ["Au", "2n", 0.3412, 0.5, 0.8653]], "relaxed_in": "r²SCAN", "starting_structure": "a calculated one from the Alexandria database"}, "ground_state": {"method": "r²SCAN", "program": "dft", "energy_above_hull_meV_per_atom": 38, "magnetic_order": "none"}, "notes_on_the_results": {"notes": ["The free electrons' plasma energy is 4.77 eV (5.3 at 28° from a, 4.7 at 33° from c and 4.2 along b). The plasmon is given for light polarised in the direction in which the crystal conducts best. With the transitions between bands, the lowest plasmon lies at 10.00 eV, where that polarisation's ε₁ rises through zero and ε₂, with the free electrons' part, is 1.3.", "For light polarised in the direction in which the crystal conducts best, the ε₂ of the transitions between bands is already over 1 at 0.3 eV, the lowest energy that is looked at, so no onset is given. A clear window, in which it stays under 1 just above the plasmon, is looked for only where the plasmon lies under 5 eV.", "At 633 nm, by axis, ε is −13 + 12i at 18° from a, −5.0 + 13i at 22° from c and 5.4 + 7.1i along b. Depending on the polarisation, the reflectance runs from 30 to 71%, a contrast of 41 points.", "Between 0.5 and 5 eV, a small sphere of it in water absorbs with its most prominent peak at 1.25 eV, where its cross-section for each volume is 17 μm² per μm³ and ε is −3.3 + 3.3i for the polarisation that absorbs most. By 5 eV that cross-section has risen further, to 81. The sphere's plasmon needs ε₁ near −3.5 and a small ε₂.", "From 1.40 eV to 5.52 eV, ε₁ is negative for one polarisation and positive for another, and that is the widest of several such stretches. But to count as hyperbolic it has to be larger in size than ε₂ in both, and no such range is 0.05 eV wide. Within that stretch it comes nearest at 1.76 eV, where ε is −16 + 16i at 31° from a and 4.8 + 5.0i along b."]}, "run_times": {"this_property": ["r²SCAN single point with independent-particle optics (11 atoms, 240 k-points, 120-point k-mesh for the optics, 186 bands, k·p interpolation between the k-points): 64 s on 16 vCPUs (AMD EPYC)."]}}